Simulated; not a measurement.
{"material": "Ni(111) on Nb₂O₅(111) (B-type pentoxide structure)", "family": "metal films on oxides and halides", "design": {"metal": "Ni(111)", "substrate": "Nb2O5(111)"}, "interface": "Ni(111) on Nb₂O₅(111) (B-type pentoxide structure)", "metal_structure": "fcc", "model": "A clean film on a clean face, at 0 K. It is strained to a common cell with at least six of its atoms to a layer, and never to a smaller one or a multiple of that, even where the two lattices match, so it usually meets the face at many different sites. The work of adhesion is the work to part them, or twice the metal's surface energy if that is less. The contact angle follows from it by the Young–Dupré equation.", "method": "r²SCAN+rVV10 with PAW at 450 eV, in the DFT code. The learned potential PET-MAD searched for the face's reconstruction and the film's placing, and DFT relaxed the lowest that it found, with the ceramic's lower half held and the film's outer layers rigid. There is no dipole correction. Each material's crystal and surface energy, and an insulator's band edges, were calculated once beforehand, and aren't among this design's timed runs.", "check_against_measurements": {"summary": "The work of adhesion was compared with published wetting, mostly read at second hand (Harding 1970, Ogino 1973, Li 1992, Gladkikh 2015, and others). Nearly all is of liquid drops, whose works were divided by 0.78, the median ratio of the liquids' measured tensions to the calculated surface energies. On 46 pairs, changes were 0.73 J/m² off, against 0.84 for predicting none, but changes of substrate alone were no better than predicting none, and Fe, Co and Ni on silica came out about 1 J/m² too low. So the least change is supported only for a change of metal. A single contact angle, fitted to all pairs, does better, at 0.60. Pairs that reacted in the laboratory were left out, though some are allowed here, such as Ti on MgO. The angle was not scored, and the height and the barrier are unchecked. Three pairs that were found later, on Y₂O₃ and BaTiO₃, were missed by 0.4 to 0.6 J/m², and leave those figures nearly as they are. Only 16 of the listed crystals were compared, so the rest are unchecked, as are films of Sb, Bi and compounds.", "properties": {"work of adhesion": {"bar": "missed, with an error in a change of 0.73 J/m² where at most 0.45 was allowed, and 73% of signs right where 80% were needed", "least_change_taken_as_resolved": "0.8 J/m²"}}, "failed": {"a work of adhesion's change between two substrates": "an error in a change of 0.68 J/m², against a bar of 0.45 and 0.60 for predicting no change"}}, "warnings": ["A barrier below about 1 eV may be no barrier at all, since r²SCAN's Fermi level stops near its own conduction edge, which lies up to 0.8 eV below HSE06's.", "The pair was screened for reactions by a potential with no spin, which can miss this metal's.", "There is no Hubbard U, and no spin unless the metal is a magnet, so electrons that pass to the oxide's cations are poorly described."], "work_of_adhesion_J_per_m2": 1.29, "work_to_part_J_per_m2": 1.29, "work_to_part_before_sides_relax_J_per_m2": 2.13, "work_to_part_by_PET_MAD_J_per_m2": 1.04, "given_back_as_sides_relax_J_per_m2": {"film": 0.1, "ceramic": 0.75}, "contact_angle_degrees": 119, "metal_surface_energy_J_per_m2": 2.47, "ceramic_surface_energy_mean_of_both_faces_J_per_m2": 0.99, "first_layer_above_highest_ceramic_atom_angstrom": 1.58, "first_layer_to_nearest_ceramic_atom": {"Ni–O": {"least_angstrom": 1.81, "mean_angstrom": 2.4, "film_atoms": 19, "film_atoms_near_the_least": 10, "near_means_within_angstrom": 0.35}, "Ni–Nb": {"least_angstrom": 2.56, "mean_angstrom": 3.13, "film_atoms": 19, "film_atoms_near_the_least": 6, "near_means_within_angstrom": 0.35}}, "in_the_top_angstrom_of_a_cell_of_the_bare_face": "5 O and 2 Nb", "area_angstrom2": 100.8, "film_principal_strains": [0.0599, -0.0382], "angle_as_laid_between_film_shortest_in_plane_bond_and_face_shortest_repeat_degrees": 17.4, "k_mesh": [4, 2, 1], "electron_barrier_with_HSE06_edges_eV": 0.6, "ceramic_HSE06_gap_on_its_mesh_eV": 4.18, "barrier_range_over_the_middle_atoms_eV": 0.35, "barrier_definition": "The bulk's HSE06 conduction edge, lined up on the electrostatic potential at the slab's middle atoms, less the slab's r²SCAN+rVV10 Fermi level. The range is the span of those atoms' line-ups. That span is between single sites of a thin, relaxed slab, and isn't the mean's error. In 173 test designs the innermost atoms alone moved the mean by at most about 0.25 eV.", "bulk_HSE06_and_r2SCAN_edges_seconds_on_16_CPUs": 34, "crystals": ["Nb₂O₅ is indexed in C2/c, with a = 12.775 Å, b = 4.868 Å, c = 5.549 Å, β = 105.1°, as DFT relaxed it. It started from the Crystallography Open Database's entry 1528678, which PET-MAD relaxed first."], "structure_relaxed_by_PET_MAD": {"cell_angstrom": [[6.835, 0.0, 0.0], [-0.772, 14.743, 0.0], [0.0, 0.0, 27.971]], "elements": ["O", "O", "O", "O", "O", "O", "O", "O", "Nb", "Nb", "Nb", "Nb", "O", "O", "O", "O", "Nb", "Nb", "Nb", "Nb", "O", "O", "O", "O", "O", "O", "O", "O", "O", "O", "O", "O", "O", "O", "O", "O", "Nb", "Nb", "Nb", "Nb", "O", "O", "O", "O", "Nb", "Nb", "Nb", "Nb", "O", "O", "O", "O", "O", "O", "O", "O", "O", "O", "O", "O", "O", "O", "O", "O", "Nb", "Nb", "Nb", "Nb", "O", "O", "O", "O", "Nb", "Nb", "Nb", "Nb", "O", "O", "O", "O", "O", "O", "O", "O", "Ni", "Ni", "Ni", "Ni", "Ni", "Ni", "Ni", "Ni", "Ni", "Ni", "Ni", "Ni", "Ni", "Ni", "Ni", "Ni", "Ni", "Ni", "Ni", "Ni", "Ni", "Ni", "Ni", "Ni", "Ni", "Ni", "Ni", "Ni", "Ni", "Ni", "Ni", "Ni", "Ni", "Ni", "Ni", "Ni", "Ni", "Ni", "Ni", "Ni", "Ni", "Ni", "Ni", "Ni", "Ni", "Ni", "Ni", "Ni", "Ni", "Ni", "Ni", "Ni", "Ni", "Ni", "Ni", "Ni", "Ni", "Ni", "Ni", "Ni", "Ni", "Ni", "Ni", "Ni", "Ni", "Ni", "Ni", "Ni", "Ni", "Ni", "Ni", "Ni", "Ni", "Ni", "Ni", "Ni"], "positions_angstrom": [[2.577, 1.034, 5.5], [2.191, 8.405, 5.5], [-0.389, 14.46, 5.932], [-0.003, 7.089, 5.932], [0.567, 2.934, 6.226], [0.181, 10.305, 6.226], [4.447, 2.813, 6.386], [4.061, 10.184, 6.386], [2.459, 2.632, 6.434], [2.073, 10.003, 6.434], [2.106, 6.618, 6.453], [1.72, 13.99, 6.453], [2.406, 4.895, 5.97], [2.02, 12.266, 5.97], [5.759, 5.018, 7.196], [5.373, 12.39, 7.196], [5.933, 3.211, 7.415], [5.547, 10.582, 7.415], [5.808, 6.946, 7.417], [5.422, 14.318, 7.417], [3.912, 7.046, 7.075], [3.526, 14.417, 7.075], [1.11, 6.429, 7.998], [0.724, 13.801, 7.998], [2.33, 2.026, 8.12], [1.944, 9.398, 8.12], [6.578, 1.318, 8.31], [6.192, 8.69, 8.31], [0.539, 3.811, 9.027], [0.153, 11.182, 9.027], [4.784, 3.158, 9.089], [4.398, 10.53, 9.089], [5.743, 6.174, 9.51], [5.357, 13.545, 9.51], [2.858, 5.498, 9.834], [2.472, 12.87, 9.834], [0.945, 5.501, 9.843], [0.559, 12.872, 9.843], [1.108, 1.869, 9.9], [0.722, 9.241, 9.9], [1.449, 0.139, 10.266], [1.063, 7.511, 10.266], [4.326, 0.739, 10.394], [3.94, 8.11, 10.394], [4.294, 6.368, 10.74], [3.899, 13.744, 10.745], [4.471, 2.736, 10.797], [4.051, 10.11, 10.778], [2.552, 2.707, 10.833], [2.139, 10.118, 10.843], [6.471, 2.098, 11.17], [6.072, 9.502, 11.108], [0.612, 5.064, 11.621], [0.196, 12.449, 11.618], [4.874, 4.416, 11.704], [4.472, 11.805, 11.661], [5.614, 6.9, 12.291], [5.204, 14.302, 12.375], [3.019, 6.255, 12.402], [2.619, 13.606, 12.414], [4.421, 1.838, 12.979], [4.038, 9.312, 12.867], [1.485, 1.2, 13.313], [1.133, 8.627, 13.136], [6.372, 1.231, 13.233], [6.026, 8.612, 13.106], [6.305, 5.0, 13.217], [5.845, 12.316, 13.203], [6.541, 3.251, 13.661], [6.183, 10.596, 13.612], [2.6, 3.749, 13.829], [2.053, 11.077, 14.38], [2.942, 1.952, 14.174], [2.592, 9.273, 14.066], [2.845, 5.673, 14.081], [2.362, 13.038, 14.096], [0.812, 5.848, 14.368], [0.342, 13.109, 14.391], [4.783, 5.385, 14.466], [4.271, 12.508, 14.403], [6.166, 0.723, 14.994], [5.773, 8.158, 14.8], [2.625, 14.749, 14.971], [3.041, 7.533, 14.782], [5.676, 8.054, 16.587], [9.976, 7.288, 16.591], [7.544, 6.421, 16.366], [6.255, 10.402, 16.537], [3.763, 9.632, 16.579], [8.142, 8.831, 16.625], [6.88, 12.75, 16.364], [4.383, 12.004, 16.327], [8.738, 11.137, 16.356], [5.004, 14.327, 16.551], [9.288, 13.535, 16.641], [5.537, 16.65, 16.498], [3.002, 15.863, 16.521], [7.434, 15.099, 16.653], [6.167, 18.894, 16.593], [3.606, 18.129, 16.57], [8.017, 17.408, 16.56], [4.235, 20.39, 16.402], [8.628, 19.654, 16.692], [7.039, 7.922, 18.519], [4.566, 7.158, 18.499], [8.893, 6.393, 18.508], [7.663, 10.275, 18.488], [5.182, 9.496, 18.523], [9.542, 8.726, 18.548], [8.229, 12.575, 18.469], [5.774, 11.823, 18.432], [3.3, 11.082, 18.432], [6.356, 14.125, 18.524], [3.93, 13.374, 18.486], [6.932, 16.478, 18.526], [4.464, 15.706, 18.515], [8.832, 14.924, 18.567], [7.519, 18.798, 18.568], [5.071, 18.016, 18.498], [9.425, 17.256, 18.522], [5.653, 20.372, 18.444], [3.23, 19.594, 18.529], [8.45, 7.785, 20.47], [5.973, 7.009, 20.47], [3.495, 6.233, 20.47], [9.048, 10.113, 20.47], [6.57, 9.337, 20.47], [4.093, 8.561, 20.47], [9.646, 12.441, 20.47], [7.168, 11.665, 20.47], [4.69, 10.889, 20.47], [7.766, 13.993, 20.47], [5.288, 13.217, 20.47], [8.363, 16.32, 20.47], [5.886, 15.545, 20.47], [3.408, 14.769, 20.47], [8.961, 18.648, 20.47], [6.483, 17.872, 20.47], [4.006, 17.096, 20.47], [7.081, 20.2, 20.47], [4.603, 19.424, 20.47], [5.545, 8.303, 22.471], [9.903, 7.527, 22.471], [7.425, 6.751, 22.471], [6.143, 10.63, 22.471], [3.665, 9.854, 22.471], [8.023, 9.078, 22.471], [6.741, 12.958, 22.471], [4.263, 12.182, 22.471], [8.621, 11.406, 22.471], [4.861, 14.51, 22.471], [9.218, 13.734, 22.471], [5.458, 16.838, 22.471], [2.981, 16.062, 22.471], [7.338, 15.286, 22.471], [6.056, 19.166, 22.471], [3.578, 18.39, 22.471], [7.936, 17.614, 22.471], [4.176, 20.718, 22.471], [8.534, 19.942, 22.471]]}, "structure_relaxed_by_DFT": {"cell_angstrom": [[6.835, 0.0, 0.0], [-0.772, 14.743, 0.0], [0.0, 0.0, 27.971]], "elements": ["O", "O", "O", "O", "O", "O", "O", "O", "Nb", "Nb", "Nb", "Nb", "O", "O", "O", "O", "Nb", "Nb", "Nb", "Nb", "O", "O", "O", "O", "O", "O", "O", "O", "O", "O", "O", "O", "O", "O", "O", "O", "Nb", "Nb", "Nb", "Nb", "O", "O", "O", "O", "Nb", "Nb", "Nb", "Nb", "O", "O", "O", "O", "O", "O", "O", "O", "O", "O", "O", "O", "O", "O", "O", "O", "Nb", "Nb", "Nb", "Nb", "O", "O", "O", "O", "Nb", "Nb", "Nb", "Nb", "O", "O", "O", "O", "O", "O", "O", "O", "Ni", "Ni", "Ni", "Ni", "Ni", "Ni", "Ni", "Ni", "Ni", "Ni", "Ni", "Ni", "Ni", "Ni", "Ni", "Ni", "Ni", "Ni", "Ni", "Ni", "Ni", "Ni", "Ni", "Ni", "Ni", "Ni", "Ni", "Ni", "Ni", "Ni", "Ni", "Ni", "Ni", "Ni", "Ni", "Ni", "Ni", "Ni", "Ni", "Ni", "Ni", "Ni", "Ni", "Ni", "Ni", "Ni", "Ni", "Ni", "Ni", "Ni", "Ni", "Ni", "Ni", "Ni", "Ni", "Ni", "Ni", "Ni", "Ni", "Ni", "Ni", "Ni", "Ni", "Ni", "Ni", "Ni", "Ni", "Ni", "Ni", "Ni", "Ni", "Ni", "Ni", "Ni", "Ni", "Ni"], "positions_angstrom": [[2.577, 1.034, 5.5], [2.191, 8.405, 5.5], [-0.389, 14.46, 5.932], [-0.003, 7.089, 5.932], [0.567, 2.934, 6.226], [0.181, 10.305, 6.226], [4.447, 2.813, 6.386], [4.061, 10.184, 6.386], [2.459, 2.632, 6.434], [2.073, 10.003, 6.434], [2.106, 6.618, 6.453], [1.72, 13.99, 6.453], [2.406, 4.895, 5.97], [2.02, 12.266, 5.97], [5.759, 5.018, 7.196], [5.373, 12.39, 7.196], [5.933, 3.211, 7.415], [5.547, 10.582, 7.415], [5.808, 6.946, 7.417], [5.422, 14.318, 7.417], [3.912, 7.046, 7.075], [3.526, 14.417, 7.075], [1.11, 6.429, 7.998], [0.724, 13.801, 7.998], [2.33, 2.026, 8.12], [1.944, 9.398, 8.12], [6.578, 1.318, 8.31], [6.192, 8.69, 8.31], [0.539, 3.811, 9.027], [0.153, 11.182, 9.027], [4.784, 3.158, 9.089], [4.398, 10.53, 9.089], [5.743, 6.174, 9.51], [5.357, 13.545, 9.51], [2.858, 5.498, 9.834], [2.472, 12.87, 9.834], [0.945, 5.501, 9.843], [0.559, 12.872, 9.843], [1.108, 1.869, 9.9], [0.722, 9.241, 9.9], [1.449, 0.139, 10.266], [1.063, 7.511, 10.266], [4.326, 0.739, 10.394], [3.94, 8.11, 10.394], [4.278, 6.37, 10.776], [3.898, 13.753, 10.76], [4.467, 2.75, 10.816], [4.047, 10.109, 10.792], [2.544, 2.715, 10.812], [2.134, 10.126, 10.832], [6.466, 2.105, 11.13], [6.079, 9.512, 11.086], [0.634, 5.069, 11.598], [0.198, 12.452, 11.594], [4.892, 4.417, 11.663], [4.477, 11.793, 11.645], [5.656, 6.899, 12.262], [5.206, 14.296, 12.332], [3.073, 6.29, 12.391], [2.637, 13.617, 12.378], [4.416, 1.876, 12.938], [4.044, 9.319, 12.84], [1.44, 1.205, 13.268], [1.119, 8.652, 13.129], [6.329, 1.245, 13.215], [6.017, 8.618, 13.095], [6.327, 5.02, 13.222], [5.82, 12.331, 13.217], [6.548, 3.261, 13.636], [6.175, 10.607, 13.633], [2.588, 3.791, 13.565], [2.09, 11.128, 14.308], [2.856, 2.038, 14.126], [2.578, 9.293, 14.068], [2.867, 5.64, 14.094], [2.335, 13.093, 14.079], [0.834, 5.858, 14.32], [0.342, 13.158, 14.317], [4.816, 5.379, 14.408], [4.287, 12.571, 14.368], [6.121, 0.667, 14.93], [5.774, 8.123, 14.766], [2.629, 14.829, 14.882], [3.065, 7.528, 14.698], [5.72, 8.074, 16.572], [10.013, 7.297, 16.541], [7.572, 6.469, 16.378], [6.279, 10.425, 16.493], [3.803, 9.636, 16.572], [8.195, 8.864, 16.59], [6.92, 12.768, 16.372], [4.423, 12.022, 16.327], [8.78, 11.175, 16.356], [5.06, 14.336, 16.544], [9.338, 13.538, 16.635], [5.611, 16.651, 16.457], [3.078, 15.854, 16.513], [7.49, 15.105, 16.609], [6.237, 18.91, 16.565], [3.678, 18.135, 16.54], [8.111, 17.41, 16.477], [4.292, 20.422, 16.415], [8.67, 19.672, 16.636], [7.12, 7.9, 18.494], [4.626, 7.131, 18.484], [8.971, 6.354, 18.492], [7.709, 10.248, 18.465], [5.235, 9.47, 18.506], [9.592, 8.696, 18.53], [8.301, 12.558, 18.463], [5.822, 11.801, 18.407], [3.36, 11.04, 18.435], [6.423, 14.114, 18.504], [3.977, 13.358, 18.484], [7.012, 16.457, 18.495], [4.536, 15.689, 18.502], [8.893, 14.906, 18.556], [7.591, 18.771, 18.547], [5.137, 17.997, 18.468], [9.498, 17.232, 18.493], [5.72, 20.339, 18.446], [3.283, 19.562, 18.516], [8.518, 7.744, 20.467], [6.04, 6.968, 20.467], [3.563, 6.192, 20.467], [9.116, 10.072, 20.467], [6.638, 9.296, 20.467], [4.16, 8.52, 20.467], [9.713, 12.4, 20.467], [7.236, 11.624, 20.467], [4.758, 10.848, 20.467], [7.833, 13.952, 20.467], [5.356, 13.176, 20.467], [8.431, 16.279, 20.467], [5.953, 15.503, 20.467], [3.476, 14.727, 20.467], [9.029, 18.607, 20.467], [6.551, 17.831, 20.467], [4.073, 17.055, 20.467], [7.148, 20.159, 20.467], [4.671, 19.383, 20.467], [5.613, 8.261, 22.469], [9.971, 7.485, 22.469], [7.493, 6.71, 22.469], [6.211, 10.589, 22.469], [3.733, 9.813, 22.469], [8.091, 9.037, 22.469], [6.808, 12.917, 22.469], [4.331, 12.141, 22.469], [8.688, 11.365, 22.469], [4.928, 14.469, 22.469], [9.286, 13.693, 22.469], [5.526, 16.797, 22.469], [3.048, 16.021, 22.469], [7.406, 15.245, 22.469], [6.124, 19.124, 22.469], [3.646, 18.348, 22.469], [8.004, 17.573, 22.469], [4.243, 20.676, 22.469], [8.601, 19.9, 22.469]]}, "run_times": ["search of a film's placings with PET-MAD (160 atoms): 251 s on 16 vCPUs (AMD EPYC).", "r²SCAN+rVV10 relaxation of a slab (160 atoms): 3,286 s on 60 vCPUs (Intel Xeon).", "r²SCAN+rVV10 relaxation of a slab, 4 runs (76 to 84 atoms): 114 to 1,601 s each on 16 vCPUs (AMD EPYC, Intel Xeon).", "r²SCAN+rVV10 levels of a slab (160 atoms): 181 s on 60 vCPUs (AMD EPYC)."]}